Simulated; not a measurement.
{"formula": "Sr3AgIn3", "space_group": "C2/m", "property": "orbital make-up of the electronic states", "method": {"name": "r²SCAN, with Löwdin's projections of the states", "program": "our DFT code", "known_error": "In our tests on 61 crystals, our DFT code and VASP agreed within 0.05 eV on a centre and 1 point on a share nine times in ten, but another choice of orbitals often changes a share by 10 to 60% of itself, and typically moves a centre by 0.1 eV, or by 0.3 for an early metal's d and 0.7 for a metal's p."}, "notes": ["Our DFT code projects the states on free atoms' orbitals, made orthogonal by Löwdin's method, and our own script averages over energy, so counts and shares are approximate.", "A shell's centre is the mean energy of the middle 80% of its filled states, over all its element's atoms, and its marks are the means around their 10% and 90% points. Its count includes its share of the bonds, so a formally empty shell has one too.", "Energies are from the Fermi level, and states are counted down to −12 eV, or −17 for In 5s and In 5p. A shell may have gaps between its marks, so its centre is a mean and needn't be a level. Weight in a distant band can pull a mark far out, and the centre too.", "Densities of states are of both spins, and are converged to about 5%, except beside narrow peaks and in dips. Those at the Fermi level are averaged over about 0.1 eV, so beside a steep edge they take in its tail.", "The rest of the states lies in shells that aren't named, such as most elements' outer s, or in no orbital, as between the atoms. Most metals' empty p shells aren't projected on, so their neighbours' counts and shares take in part of that weight.", "The empty d shell of Sr is projected on for the shares, and not for the counts.", "The d shell of Sr is wide enough to take in part of the neighbours' states, so its weight at the Fermi level can be too high.", "These states are calculated without spin–orbit coupling, which would split In 5p."], "structure": {"cell": {"a": 12.543, "b": 4.327, "c": 17.227, "beta": 105.01}, "sites": [["Sr", "4i", 0.0008, 0, 0.3851], ["Sr", "4i", 0.1205, 0, 0.924], ["Sr", "4i", 0.2306, 0, 0.2325], ["Ag", "4i", 0.3045, 0, 0.6295], ["In", "4i", 0.3166, 0, 0.4616], ["In", "4i", 0.4007, 0, 0.9234], ["In", "4i", 0.4886, 0, 0.7718]], "relaxed_in": "r²SCAN", "starting_structure": "a calculated one from the Alexandria database"}, "values": {"filled_shells": {"Ag 4d": {"electrons_per_atom": 9.8, "centre_eV": -5.02, "lower_mark_eV": -5.5, "upper_mark_eV": -4.5}, "In 5s": {"electrons_per_atom": 1.5, "centre_eV": -5.16, "lower_mark_eV": -7.0, "upper_mark_eV": -2.1}, "In 5p": {"electrons_per_atom": 2.8, "centre_eV": -1.47, "lower_mark_eV": -4.6, "upper_mark_eV": -0.2}}, "states_at_the_fermi_level_per_eV_per_atom": 0.63, "mean_states_per_eV_per_atom_in_ranges_from_the_fermi_level": {"−1.5 to 0 eV": 0.62, "−0.3 to 0 eV": 0.67, "0 to 0.3 eV": 0.42, "0 to 1.5 eV": 0.6}, "shares_at_the_fermi_level_percent": {"In 5p": 56, "Sr 4d": 34, "In 5s": 2, "Ag 4d": 1, "the rest": 6}, "states_at_the_fermi_level_per_eV_per_atom_of_its_element": {"Sr 4d": 0.5, "Ag 4d": 0.064, "In 5s": 0.035, "In 5p": 0.81}}, "ground_state": {"method": "r²SCAN", "program": "our DFT code", "energy_above_hull_meV_per_atom": 37, "magnetic_order": "none"}, "notes_on_the_results": {"notes": ["Within 1.5 eV of the Fermi level the density of states, per eV and atom and averaged over about 0.1 eV, is highest (0.85) at +1.25 eV. Within 1.5 eV of the Fermi level it is lowest (0.34) at +0.25 eV."]}, "run_times": {"this_property": ["Our DFT code, r²SCAN single point with density of states, 2 runs (14 atoms, 9×9×9 k-mesh, 16×16×16 k-mesh for the density of states): 6.0 to 8.7 min each on 16 vCPUs.", "Of these, the runs added for the analysis of the shells (methods run: r²SCAN) used 2.3 vCPU-hours.", "Of these, the runs added for the analysis of the Fermi level (methods run: r²SCAN) used 96 vCPU-minutes.", "A calculation may also rest on runs that weren't added for it."]}}